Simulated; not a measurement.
{"formula": "Zr3ON", "space_group": "R-3", "property": "surface energy and work function", "of": {"face": "(1 0 -1 0)", "termination": "Zr3ON, with Zr3ON at 1.63 Å beneath it as cut"}, "method": {"name": "r²SCAN on a slab", "program": "dft", "known_error": "In our r²SCAN tests, work functions were 0.2 eV too low on average and up to 0.7 (37 faces of 16 crystals), and five elements' mean surface energies within 21% of measurement; compounds' are untested."}, "notes": ["The surface stress is rough: in our test on one face of a metal, it went from 0.8 to 1.9 N/m with the mesh and the thickness.", "The slab is bare and stoichiometric. A learned potential (PET-OMat) chose its cut and starting positions, from which r²SCAN relaxed it. A reconstruction may have been missed, and no other thickness was tried."], "structure": {"cell": {"a": 5.642, "c": 15.699}, "sites": [["Zr", "18f", 0.0034, 0.3406, 0.4183], ["O", "6c", 0, 0, 0.3386], ["N", "6c", 0, 0, 0.1629]], "relaxed_in": "r²SCAN", "starting_structure": "a calculated one from the Alexandria database", "slab": {"atoms": 70, "thickness_A": 11.4, "surface_cell": {"a": 5.64, "b": 15.7, "gamma": 90.0}}}, "values": {"surface_energy_J_per_m2": 2.07, "work_function_eV": 3.36, "tensile_surface_stress_averaged_over_directions_N_per_m": 0.4, "outer_atoms_move_out_from_slab_middle_A": {"Zr": -0.1, "N": -0.12, "O": -0.11}}, "ground_state": {"method": "r²SCAN", "program": "dft", "energy_above_hull_meV_per_atom": 38, "magnetic_order": "none"}, "notes_on_the_results": {"notes": ["The cut breaks 40.6 Zr–Zr (3.14 to 3.31 Å), 9.0 Zr–N (2.24 to 2.29 Å) and 9.0 Zr–O (2.28 to 2.33 Å) bonds per nm², for the two new faces together.", "Another cut of this face gives 2.02 J/m²."]}, "run_times": {"this_property": ["The learned potential PET-OMat, first guess at the structure, which DFT may not use (10 atoms): 12 s on 4 vCPUs (Intel Xeon).", "The learned potential PET-OMat, screening and relaxations of candidate slabs, 3 runs (at most 112 atoms): from 32 s (1 face) to 3.4 min (14 faces) on 16 vCPUs, summing to 4.6 min.", "r²SCAN relaxation in a fixed cell (30 atoms, 49 k-points, cell with vacuum, 5 steps): 2.0 min on 4 vCPUs (Intel Xeon Platinum 8124M).", "r²SCAN relaxation in a fixed cell, 3 runs (cell with vacuum): from 77 s (30 atoms, 42 k-points, 6 steps) to 2.6 min (70 atoms, 21 k-points, 6 steps) on 16 vCPUs, summing to 5.4 min.", "r²SCAN single point, 2 runs: 97 s (10 atoms, 1,260 k-points) and 1.8 min (30 atoms, 100 k-points, cell with vacuum) on 4 vCPUs (Intel Xeon).", "r²SCAN single point, 5 runs: from 26 s (10 atoms, 1,600 k-points) to 2.9 min (70 atoms, 40 k-points, cell with vacuum) on 16 vCPUs, summing to 6.4 min.", "Together these used 4.7 vCPU-hours.", "These runs were for 4 cuts of its faces together."]}}